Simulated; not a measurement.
{"fragment": "cyclo[C(CH2CH3)CH2CH2CHCH]", "formula": "C7H11", "face": "Ni(111)", "about": "Part of a network of reactions for the thermal atomic layer deposition of Ni on itself. The slab was cut from the crystal at rev-vdW-DF2's lattice (a = 3.497 Å), and is 6.1 Å thick, with its lowest 50% of atoms held. It's a magnet in rev-vdW-DF2, with up to 0.7 μB on an atom, and the learned potentials that proposed its structures take no spin. In rev-vdW-DF2's tests of this slab with Cl, CO and an adatom, a finer k-mesh than the energies' moved an energy of adsorption by up to 0.01 eV (0.8%), a wider cell (where the site was the same) by 0.007 eV (0.4%), and more held layers by 0.01 eV (0.6%), where the percentages are of those energies' mean size. r²SCAN+rVV10 makes the clean slab a stronger magnet than rev-vdW-DF2 does (0.81 μB an atom against 0.65), and can stand apart on it: counted from CH₄ and H₂, it puts a C atom 0.48 eV higher, against at most 0.13 on the pure metals without spin.", "method": "Plane-wave PAW DFT. rev-vdW-DF2 made the structures and vibrations, from starts that learned potentials proposed, and r²SCAN+rVV10, optB88-vdW and RPBE are single points on those structures. optB88-vdW is close kin to rev-vdW-DF2, so their agreement shows little, and RPBE has no dispersion, so it binds large fragments too weakly. A star marks what is adsorbed. Each fragment is alone in its cell on a clean face, where a film that grows is crowded and rough. Energies are electronic, with no zero-point energy unless they say so. The slab is Ni64, with its lowest 32 atoms held, in a cell of 0.85 nm² by 25 Å, with a dipole correction. Its k-mesh is 2×2 shifted for structures and 3×3 shifted for energies, which are extrapolated from a Gaussian smearing of 0.2 eV. Each energy had a search for lower electronic states. rev-vdW-DF2's also tested for a magnet, and the other methods have spin only where it found one. Free molecules and solids were relaxed in rev-vdW-DF2 too, in cells and meshes of their own, and each method has one cutoff for them and the slab. Atoms count as bonded within 1.22 times the sum of their covalent radii plus 0.1 Å, and hollows of different stacking aren't told apart. Wavenumbers are with the slab held still, so by the reduced mass the stretch of a bond to one of its atoms is too low, by up to about half where that atom is much the lighter.", "search": "The learned potential PET-MAD relaxed 112 starts, which were made by docking it at random sites. It then tried 96 changes to the lowest. Another learned potential relaxed 144 more starts. DFT relaxed 5 of the proposed structures.", "known_errors": ["Against 9 binding energies of H, O and small molecules on Ru, Rh and Ir, derived from measurements, the mean absolute error was 0.33 eV (29% of the mean size) in rev-vdW-DF2, 0.49 (43%) in r²SCAN+rVV10, 0.33 (29%) in optB88-vdW and 0.29 (25%) in RPBE. In rev-vdW-DF2, all of them were too strong. RPBE's error is mostly that of NH₃ and two alkanes, which it binds too weakly or not at all. In rev-vdW-DF2, 7 differences between them of over 0.2 eV (0.61 on average) were 25% off, and 100% had the right sign. So rev-vdW-DF2 missed our pass mark (0.2 eV and 25%, with differences under 50% off and 85% right in sign). Trends between faces are barely tested. No measured case had a halogen, a precursor or a large ligand, or was on Mo or a compound.", "A random 75 early fragments were searched again, about three times as hard and from another seed. In rev-vdW-DF2 that found a state over 0.1 eV lower (3% of a mean formation energy) in 6 of them, by at most 0.8 eV. The larger ones among them had had about 50 to 65 starts on PET-MAD, where later ones have 112."], "first_starts_that_became_something_else_on_PET-MAD": {"cyclo[C(CH2CH3)CH2CH2CCH]* + H*": 8, "cyclo[C(CH2CH3)CCHCH2CH2]* + H*": 4, "cyclo[C(CH2CH3)CCCH2CH2]* + 2 H*": 2}, "formation_energy_eV": {"reaction": "7 CH4(g) → cyclo[C(CH2CH3)CH2CH2CHCH]* + 8.5 H2(g)", "rev-vdW-DF2": 5.06, "r²SCAN+rVV10": 5.74, "optB88-vdW": 5.06, "RPBE": 7.71, "range": "2.65 eV, 45% of their mean size (0.68 eV without RPBE)", "signs": "agree"}, "in_rev-vdW-DF2": {"bonded": "C to 1 Ni (×2); C to 3 Ni", "bonds_to_the_slab_Å": {"C8–Ni(s)": [2.01], "C9–Ni(s)": [2.18, 2.25, 2.29], "C11–Ni(s)": [1.97]}, "own_bonds_Å": {"C1–C5": 1.52, "C5–C8": 1.52, "C8–C9": 1.46, "C9–C11": 1.45, "C11–C13": 1.52, "C8–C16": 1.54, "C13–C16": 1.55}, "bader_charge_e": -0.22, "bader_charges_e": {"C1": 0.02, "C5": 0.05, "C8": -0.09, "C9": -0.2, "C11": -0.11, "C13": 0.04, "C16": 0.01}, "work_function_eV": {"clean": 5.33, "with_it": 4.12}, "d_band_centre_of_the_bonded_atoms_when_clean_eV": -1.46, "moment_of_the_cell_μB": {"clean": 41.45, "with_it": 40.07}, "largest_move_of_a_slab_atom_Å": 0.21, "wavenumbers_cm-1": "48 74 90 118 135 165 200 207 245 302 373 413 478 626 665 739 753 792 819 888 907 943 958 969 1017 1028 1042 1088 1119 1154 1180 1204 1230 1248 1283 1302 1316 1356 1391 1406 1409 1420 1430 2682 2817 2833 2847 2886 2898 2945 2964 2968 3010 3013", "poses_and_their_eV_above_it_on_the_structures_mesh": [["C to 1 Ni (×2); C to 3 Ni", 0.0], ["C to 1 Ni (×2); C to 3 Ni", 0.03], ["C to 1 Ni (×2); C to 3 Ni", 0.06]], "structure_Å": "C1 0.00 0.00 3.16; H2 0.06 -0.54 2.19; H3 -0.94 -0.31 3.64; H4 0.84 -0.35 3.78; C5 0.07 1.51 2.96; H6 0.09 2.00 3.96; H7 1.03 1.77 2.47; C8 -1.09 2.14 2.21; C9 -0.96 3.54 1.82; H10 0.04 4.06 1.94; C11 -2.18 4.28 2.10; H12 -2.11 5.34 2.37; C13 -3.08 3.39 2.95; H14 -3.01 3.74 3.99; H15 -4.15 3.44 2.67; C16 -2.49 1.97 2.82; H17 -2.41 1.47 3.80; H18 -3.14 1.31 2.21; Ni(s) -1.07 1.93 0.21; Ni(s) -2.33 4.12 0.14; Ni(s) 0.18 4.10 0.04"}, "run_times": ["a search for a fragment's poses with the learned potential PET-MAD (82 atoms): 994 s on 16 vCPUs (Intel Xeon).", "relaxations with a learned potential, and not DFT (82 atoms): 32 s on one shared H100.", "rev-vdW-DF2 relaxation of a slab, 6 runs (64 to 82 atoms): 78 to 654 s each on 16 vCPUs (AMD EPYC, Intel Xeon).", "rev-vdW-DF2 single point on a slab, with a search for lower electronic states, 3 runs (64 to 82 atoms): 123 to 279 s each on 16 vCPUs (AMD EPYC, Intel Xeon).", "r²SCAN+rVV10 single point on a slab, with a search for lower electronic states, 2 runs (64 to 82 atoms): 741 to 859 s each on 16 vCPUs (AMD EPYC, Intel Xeon).", "optB88-vdW single point on a slab, with a search for lower electronic states, 2 runs (64 to 82 atoms): 202 to 463 s each on 16 vCPUs (AMD EPYC, Intel Xeon).", "RPBE single point on a slab, with a search for lower electronic states, 2 runs (64 to 82 atoms): 187 to 204 s each on 16 vCPUs (Intel Xeon).", "rev-vdW-DF2 force constants of an adsorbate by finite differences in the DFT code, 3 runs (82 atoms): 1,115 to 1,705 s each on 16 vCPUs (Intel Xeon)."]}